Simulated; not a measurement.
{"property": "how strain changes a hop's barrier", "host": "fcc Pt", "formula": "Pt", "defect": "Re on a site of Pt paired with a vacancy of Pt", "symbol": "Re_Pt–v_Pt", "method": "Plane-wave PAW DFT, in a supercell of 108 sites with 4×4×4 k-points, Methfessel–Paxton smearing of 0.2 eV and the defect's own symmetry, at 0 K and without vibrations, dispersion or spin–orbit coupling. The starts are the lowest form and the highest saddle of the lowest path for long-range travel that a search with elastic bands had found in r²SCAN, without strain and with an older build. That path keeps the vacancy within 4.0 Å of the guest. PBEsol relaxed the atoms to 0.005 eV/Å without strain, and to 0.01 at each strain of the series. The saddle, to twice those forces, came from a minimum-mode search on 2×2×2 k-points that tested its curvature and order once but not its ends, and was mostly followed by relaxations across that mode and our own Newton steps along it. r²SCAN and RPBE each moved the atoms again, without strain. Each method has its own lattice and elastic constants, and its cutoff's middle is 390 eV in PBEsol, 570 eV in r²SCAN and 390 eV in RPBE. Each relaxed cell was searched for lower electronic states of that symmetry. A strained one starts from the unstrained structure and magnetic order, so another form may come lower under strain. Dipoles come from the stress less the perfect supercell's, averaged over the defect's own symmetry.", "known_error": "This kind missed its check against measurements. The main methods missed five measured migration volumes, all small and four of them in metals, by 93% of their mean size on average, and one in its sign. PBEsol came within 15% on average of ten activation volumes of diffusion in Cu, Ag, Au and Al, but those are mostly the vacancy's formation. Five interstitials' anisotropies at rest in bcc metals came within 4% on average, though four were measured only as one range. No compound or saddle's anisotropy was checked. The k-mesh suits the barrier and the migration volume, in which its error mostly cancels, but is coarse for each state's own relaxation volume and dipole. ", "definitions": "Strain and stress are positive in tension. The conventional cell's a lies along x and its b in the plane of x and y, and tensors are listed as xx, yy, zz, yz, xz and xy. The elastic dipole is minus the formation energy's slope in the strain, with the atoms' chemical potentials fixed. The relaxation volume is that energy's slope in the pressure, where 1 Å³ is 6.24 meV/GPa. It's the crystal's change of volume at a fixed number of sites. An atom's listed neighbours are only its nearest, and may leave out bonds that are over about a tenth longer. So these volumes and the series leave out the new site that a vacancy's atom may take elsewhere, which its formation volume and enthalpy would include. The barrier is the saddle's energy over the lowest form's, which needn't lie beside it, and leaves out the defect's formation. The migration dipole is the saddle's less the mean over the lowest form's orientations, and a positive migration volume means that pressure raises the barrier. Under biaxial strain the crystal is a film on the named plane with a free face, and under uniaxial stress a bar along the named direction with free sides, both by linear elasticity. Slopes are for the printed orientation under each equivalent plane or direction. The series takes at each sign the one that lowers the energy most, as if the defect could turn, and does so for the form and the saddle separately, so it gives the easiest copy of this hop, which needn't be enough for long-range travel. The barrier's slopes hold only while a strain splits the lowest form's orientations by less than kT.", "notes": ["The series changes the barrier by more than the margin at which the search met another form. No such rival was strained, so at the larger strains this needn't be the barrier to travel.", "r²SCAN has no value for the lowest form, since the perfect supercell fell into another electronic state.", "r²SCAN has no value for the saddle, since the perfect supercell fell into another electronic state.", "In PBEsol the search for lower electronic states lowered the saddle by 0.11 eV, and the values are for that lower state."], "host_crystal": {"space_group": "Fm-3m", "a_b_c_Å": {"PBEsol": [3.918, 3.918, 3.918], "r²SCAN": [3.94, 3.94, 3.94], "RPBE": [3.992, 3.992, 3.992]}, "volume_per_atom_Å3": {"PBEsol": 15.03, "r²SCAN": 15.29, "RPBE": 15.91}, "bulk_modulus_GPa": {"PBEsol": 288, "r²SCAN": 272, "RPBE": 231}, "elastic_constants_in_PBEsol_GPa": {"C11": 359, "C12": 253, "C44": 76}}, "lowest_form": {"structure_in_PBEsol": {"point_group_within_0.04_Å": "4mm", "in_words": "One Re has 12 Pt at 2.71 to 2.74 Å, and lies on a site of Pt, which in the perfect crystal has 12 neighbours at a mean 2.77 Å. A site of Pt, which in the perfect crystal has 12 neighbours at a mean 2.77 Å, is empty, with 12 Pt at 2.69 to 2.71 Å from its middle.", "nearest_atoms_Å": ["Re 1.95 0.00 0.00", "Pt -3.84 1.91 0.00", "Pt -3.84 0.00 1.91", "Pt -1.93 1.91 1.91", "Pt -3.84 -1.91 0.00", "Pt -1.93 -1.91 1.91", "Pt -3.84 0.00 -1.91", "Pt -1.93 1.91 -1.91", "Pt -1.93 -1.91 -1.91", "Pt 0.00 1.88 0.00", "Pt 0.00 0.00 1.88", "Pt 0.00 -1.88 0.00", "Pt 0.00 0.00 -1.88", "Pt 1.95 1.92 1.92", "Pt 1.95 -1.92 1.92", "Pt 1.95 1.92 -1.92", "Pt 1.95 -1.92 -1.92", "Pt 3.89 1.93 0.00", "Pt 3.89 0.00 1.93", "Pt 3.89 -1.93 0.00"]}, "Bader_charges_and_volumes_in_PBEsol": "Re +0.95 e and 13.0 Å³", "elastic_dipole_eV": {"PBEsol": [-14.2, -13.3, -13.3, 0.0, 0.0, 0.0], "RPBE": [-12.5, -11.6, -11.6, 0.0, 0.0, 0.0]}, "relaxation_volume_Å3": {"PBEsol": -7.6, "RPBE": -8.3}}, "saddle": {"structure_in_PBEsol": {"point_group_within_0.04_Å": "mmm", "in_words": "One Re lies between the sites, with 4 Pt at 2.51 Å. A site of Pt, which in the perfect crystal has 12 neighbours at a mean 2.77 Å, is empty, with 2 Pt at 2.51 Å and 9 Pt at 2.69 to 2.87 Å from its middle. A second has the same distances. The largest moments, in μB, are 1.15 on Re.", "nearest_atoms_Å": ["Re 0.00 0.00 0.00", "Pt -2.73 0.82 0.00", "Pt -0.82 2.73 0.00", "Pt 2.73 -0.82 0.00", "Pt 0.82 -2.73 0.00", "Pt 0.96 -0.96 2.12", "Pt -0.96 0.96 2.12", "Pt 0.96 -0.96 -2.12", "Pt -0.96 0.96 -2.12", "Pt 2.88 2.88 0.00", "Pt -2.88 -2.88 0.00", "Pt -2.89 -0.99 1.97", "Pt 0.99 2.89 1.97", "Pt 2.89 0.99 1.97", "Pt -0.99 -2.89 1.97", "Pt -2.89 -0.99 -1.97", "Pt 0.99 2.89 -1.97", "Pt 2.89 0.99 -1.97", "Pt -0.99 -2.89 -1.97"]}, "change_in_the_cell's_moment_μB": {"PBEsol": 1.3, "RPBE": 1.4}, "guest's_moment_μB": {"PBEsol": 1.1, "RPBE": 1.4}, "Bader_charges_and_volumes_in_PBEsol": "Re +0.97 e and 15.7 Å³", "elastic_dipole_eV": {"PBEsol": [-10.6, -10.6, 1.4, 0.0, 0.0, 3.1], "RPBE": [-8.4, -8.4, 2.0, 0.0, 0.0, 2.9]}, "relaxation_volume_Å3": {"PBEsol": -3.7, "RPBE": -3.4}}, "hop": {"largest_moves_between_its_ends": "Re by (2.0, 2.0, 0.0) Å", "barrier_eV": {"PBEsol": 2.92, "RPBE": 2.49}, "migration_dipole_eV": {"PBEsol": [3.0, 3.0, 15.0, 0.0, 0.0, 3.1], "RPBE": [3.5, 3.5, 13.9, 0.0, 0.0, 2.9]}, "migration_volume_Å3": {"PBEsol": 3.9, "RPBE": 4.9}, "slopes_of_the_barrier": {"meV_per_%_of_biaxial_strain": {"(1 1 1), (1 1 -1)": {"PBEsol": -9, "RPBE": -8}, "(1 -1 -1), (1 -1 1)": {"PBEsol": -101, "RPBE": -96}}, "meV_per_%_of_strain_under_uniaxial_stress": {"[1 0 0], [0 1 0]": {"PBEsol": 44, "RPBE": 37}, "[0 0 1]": {"PBEsol": -125, "RPBE": -109}}}, "classical_rates_with_an_assumed_prefactor_of_1e13_per_s": {"at_400_°C": {"log10_of_hops_per_s": {"PBEsol": -8.9, "RPBE": -5.7}, "factor_at_1_GPa_of_pressure": {"PBEsol": 0.66, "RPBE": 0.59}, "range_of_the_methods_in_decades": 3.2}}}, "agreement_of_the_methods": "Each of the defect's volumes and slopes has 2 methods. Of the 7 that aren't close to zero, they agree on every sign, and their range is a median 13% of the largest size.", "series_in_PBEsol": {"hydrostatic_pressure": {"volume_change_%": [-1.5, 0.0, 1.5], "pressure_GPa": [4.5, 0.0, -4.13], "lowest_form": {"mean_distance_from_Re_to_its_12_nearest_Pt_Å": [2.709, 2.72, 2.731], "mean_distance_from_an_empty_site_of_Pt_to_its_neighbours_Å": [2.684, 2.7, 2.716]}, "saddle": {"mean_distance_from_Re_to_its_4_nearest_Pt_Å": [2.502, 2.512, 2.524], "mean_distance_from_an_empty_site_of_Pt_to_its_neighbours_less_any_that_has_left_its_site_Å": [2.727, 2.741, 2.755]}, "barrier_eV": [3.031, 2.925, 2.82]}, "biaxial_strain_on_(1 1 1)_unless_another_is_named": {"strain_%": [-2.0, -1.0, 0.0, 1.0, 2.0], "stress_GPa": [-8.05, -3.65, 0.0, 3.17, 6.1], "volume_change_per_unit_strain": 0.78, "lowest_form": {"mean_distance_from_Re_to_its_12_nearest_Pt_Å": [2.708, 2.714, 2.72, 2.726, 2.731], "mean_distance_from_an_empty_site_of_Pt_to_its_neighbours_Å": [2.683, 2.692, 2.7, 2.708, 2.716]}, "saddle": {"plane": ["(1 1 1)", "(1 1 1)", null, "(1 -1 -1)", "(1 -1 -1)"], "mean_distance_from_Re_to_its_4_nearest_Pt_Å": [2.505, 2.507, 2.512, 2.519, 2.527], "mean_distance_from_an_empty_site_of_Pt_to_its_neighbours_less_any_that_has_left_its_site_Å": [2.727, 2.734, 2.741, 2.748, 2.754]}, "barrier_eV": [2.856, 2.914, 2.925, 2.808, 2.663]}, "uniaxial_stress_along_[1 0 0]_unless_another_is_named": {"strain_%": [-1.0, 0.0, 1.0], "stress_GPa": [-1.44, 0.0, 1.56], "volume_change_per_unit_strain": 0.17, "lowest_form": {"direction": ["[1 0 0]", null, "[0 1 0]"], "mean_distance_from_Re_to_its_12_nearest_Pt_Å": [2.718, 2.72, 2.721], "mean_distance_from_an_empty_site_of_Pt_to_its_neighbours_Å": [2.697, 2.7, 2.701]}, "saddle": {"direction": ["[1 0 0]", null, "[0 0 1]"], "mean_distance_from_Re_to_its_4_nearest_Pt_Å": [2.515, 2.512, 2.521], "mean_distance_from_an_empty_site_of_Pt_to_its_neighbours_less_any_that_has_left_its_site_Å": [2.739, 2.741, 2.742]}, "barrier_eV": [2.882, 2.925, 2.8]}}, "run_times": ["PBEsol relaxation and search for lower states of the perfect supercell, in the DFT code (108 atoms): 98 s on 32 vCPUs (AMD EPYC).", "PBEsol relaxation and search for lower states, in the DFT code (107 atoms): 654 s on 32 vCPUs (Intel Xeon).", "PBEsol relaxations and searches for lower states under strain of the perfect supercell, in the DFT code, 6 runs (108 atoms): 255 to 573 s each on 32 vCPUs (AMD EPYC, AMD EPYC 9755).", "PBEsol relaxations and searches for lower states under strain, in the DFT code, 3 runs (107 atoms): 814 to 2,028 s each on 32 vCPUs (AMD EPYC).", "PBEsol saddle search, in the DFT code (107 atoms): 819 s on 32 vCPUs (AMD EPYC).", "PBEsol saddle search and search for lower states, in the DFT code (107 atoms): 678 s on 32 vCPUs (AMD EPYC).", "PBEsol saddle searches and searches for lower states under strain, in the DFT code, 3 runs (107 atoms): 1,179 to 6,954 s each on 32 vCPUs (AMD EPYC, Intel Xeon).", "r²SCAN relaxation and search for lower states of the perfect supercell, in the DFT code (108 atoms): 297 s on 32 vCPUs (AMD EPYC).", "r²SCAN relaxation and search for lower states, in the DFT code (107 atoms): 2,263 s on 32 vCPUs (AMD EPYC).", "r²SCAN saddle search and search for lower states, in the DFT code (107 atoms): 2,452 s on 32 vCPUs (Intel Xeon).", "RPBE relaxation and search for lower states of the perfect supercell, in the DFT code (108 atoms): 120 s on 32 vCPUs (AMD EPYC).", "RPBE relaxation and search for lower states, in the DFT code (107 atoms): 1,119 s on 32 vCPUs (AMD EPYC).", "RPBE saddle search and search for lower states, in the DFT code (107 atoms): 571 s on 32 vCPUs (Intel Xeon)."]}